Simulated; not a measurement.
{"formula": "Ba6TeSe2S3", "space_group": "C2/m", "property": "large polarons", "method": {"name": "r²SCAN+rVV10, by Fröhlich's model and Feynman's solution of it, from the band masses, the Born charges and the vibrations at Γ, with the response to a field in r²SCAN", "program": "dft", "known_error": "In our tests on six simple semiconductors and halides, the electrons' coupling lay within 20% of the value that follows from measurements in five (listed by Devreese, arXiv:cond-mat/0004497) and was half of it in CuCl (whose measured phonon we took from memory), and holes, edges of d or f bands and compounds of Pb, Bi or Po weren't tested."}, "notes": ["Spin–orbit coupling is left out. Where an edge is made of the levels of Te or Se, other than s levels, it can change that carrier's mass severalfold, and the other values change with the mass.", "Masses are in electron masses, at the polar phonons' energy from each band edge, and α is the Fröhlich coupling. The model leaves out short-range forces, which can trap a carrier whatever its α.", "Here k is in the reciprocal vectors of the cell that is given.", "The remaining notes are on the crystal's structure and ground state.", "The gap in r²SCAN+rVV10 is typically 20 to 30% too narrow, by our tests.", "With spin–orbit coupling a gap in r²SCAN+rVV10 is usually too narrow, so it needn't be nearer the real one than the gap without."], "caution": "Some of these results are doubtful; see the notes after them.", "structure": {"cell": {"a": 20.253, "b": 4.64, "c": 9.302, "beta": 103.38}, "sites": [["Ba", "4i", 0.1656, 0, 0.5872], ["Ba", "4i", 0.1725, 0, 0.0817], ["Ba", "4i", 0.4982, 0, 0.266], ["Te", "2a", 0, 0, 0], ["Se", "4i", 0.3328, 0, 0.6653], ["S", "2c", 0, 0, 0.5], ["S", "4i", 0.3337, 0, 0.1686]], "relaxed_in": "r²SCAN+rVV10", "starting_structure": "a calculated one from the Alexandria database"}, "values": {"electron_frohlich_coupling": null, "electron_polaron_binding_meV": null, "electron_polaron_mass_m_e": null, "hole_frohlich_coupling": 2.68, "hole_polaron_binding_meV": 71, "hole_polaron_mass_m_e": 1.3, "mean_longitudinal_polar_phonon_meV": 25}, "ground_state": {"method": "r²SCAN+rVV10", "program": "dft", "energy_above_hull_meV_per_atom": 21, "magnetic_order": "none"}, "notes_on_the_results": {"notes": ["ε∞ is 4.75 and ε₀ is 12.6, and 1/ε∞ − 1/ε₀, as a mean over directions, is 0.131. The longitudinal polar modes that screen most lie between 18 and 29 meV.", "Electrons, at the zone-boundary point k = (1, 0, 0): the conductivity mass is 0.42, and α uses ⟨√m⟩² = 0.46. Summed over the polar modes, α is 2.07, and with a mean phonon of 25 meV the length √(ħ/2mω) is 18.1 Å. The polaron is bound by 53.9 meV, and its mass is 0.66. With the band's anisotropy, the coupling is taken to add to the polaron's mass as α = 2.31 would in a round band. By direction and band, the masses run from about 0.31 to 1.2 or more, so one mass stands for them only roughly. None of these numbers for the electrons counts as a value, since in r²SCAN+rVV10 another valley at the zone-boundary point k = (0.5, 0.5, 0), or a flat stretch of the band, lies within 0.05 eV of their edge, and the model leaves that out.", "Holes, at Γ: the conductivity mass is 0.61, and α uses ⟨√m⟩² = 0.77. Summed over the polar modes, α is 2.68, and with a mean phonon of 25 meV the length √(ħ/2mω) is 13.9 Å. The polaron is bound by 70.7 meV, and its mass is 1.3. With the band's anisotropy, the coupling is taken to add to the polaron's mass as α = 3.52 would in a round band. By direction and band, the masses run from about 0.29 to 3.4 or more, so one mass stands for them only roughly. At the zone-boundary point k = (1, 0, 0) the valence bands are within 0.05 eV of this edge, which a parabola with that conductivity mass wouldn't be, so the holes' values are rough."]}, "run_times": {"this_property": ["r²SCAN+rVV10 finite-difference Γ-point phonons with their ground state (12 atoms, 36 k-points): 2.0 min on 16 vCPUs (Intel Xeon).", "r²SCAN DFPT permittivity and Born charges with their ground state (12 atoms, 36 k-points, further k-points of its own for the field's response): 45 s on 16 vCPUs (AMD EPYC).", "r²SCAN+rVV10 single point with band energies, 4 runs (12 atoms, 24 k-points): from 7 s (bands at 22 k-points) to 24 s (bands at 105 k-points) on 16 vCPUs (Intel Xeon), summing to 56 s.", "Together these used 60 vCPU-minutes."]}}